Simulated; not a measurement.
{"formula": "HfNi2Pt", "space_group": "P4/mmm", "property": "Bader charges", "method": {"name": "r²SCAN, with Bader's analysis of the density", "program": "our DFT code", "known_error": "In our tests on over 100 crystals, our DFT code's and VASP's mean charges of an element differed by 0.01 e in the median, and by about 0.3 e at most, in perchlorates, where our DFT code's match a calculation with all the electrons."}, "notes": ["A Bader charge is not an oxidation state: in a salt it's usually smaller, and in an alloy it also counts how the atoms share the space.", "Our own script averages the atoms' charges, and gives any maximum of the density on a bond between two like atoms of a non-metal or metalloid to those atoms.", "Electrons between the atoms, as in an electride, count as an atom's unless the density has a maximum there.", "The values leave out spin–orbit coupling."], "structure": {"cell": {"a": 3.844, "c": 3.746}, "sites": [["Hf", "1a", 0, 0, 0], ["Ni", "2e", 0, 0.5, 0.5], ["Pt", "1c", 0.5, 0.5, 0]], "relaxed_in": "r²SCAN", "starting_structure": "a calculated one from the Alexandria database"}, "values": {"mean_charges_e": {"Hf": 1.77, "Ni": -0.28, "Pt": -1.21}, "mean_basin_volumes_Å3": {"Hf": 11.7, "Ni": 12.3, "Pt": 19.1}}, "ground_state": {"method": "r²SCAN", "program": "our DFT code", "energy_above_hull_meV_per_atom": 7, "magnetic_order": "none"}, "notes_on_the_results": {"notes": ["The remaining notes are on the crystal's structure and ground state.", "The crystal lies 7 meV per atom above another structure of this formula, one built by analogy with a form of HfTiNi₂, in space group Cmcm."]}, "run_times": {"this_property": ["Our DFT code, r²SCAN single point with Bader charges (4 atoms, 3,744 k-points): 28 s on 4 vCPUs (AMD EPYC)."]}}